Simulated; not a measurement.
{"film": "NiAl", "face": "NiAl(110)", "precursor": "NiCl2", "co_reactants": ["AlH3(N(CH3)3)"], "about": "A calculated cycle of thermal atomic layer deposition (ALD), in growth on one face of the film itself, so it says nothing of nucleation on another material. Its values are calculated, and use a measurement only where they say so. The precursor and the process may never have been tried, and volatility wasn't calculated. * marks an adsorbed species, (g) a gas and (s) a solid. Formulas show which atoms are joined, and no multiple bonds.", "caveat": "In rev-vdW-DF2's tests of this slab with Cl, CO and an adatom, a finer k-mesh than the energies' moved an energy of adsorption by up to 0.02 eV (1.2%), a wider cell (where the site was the same) by 0.01 eV (1.1%), and more held layers by 0.04 eV (2.9%), where the percentages are of those energies' mean size.", "series": ["Thermal ALD on NiAl(110) with AlH3(N(CH3)3), in which the metal's precursor changes", "Thermal ALD on NiAl(110) from NiCl2, in which the co-reactant changes", "Thermal ALD from NiCl2 and AlH3(N(CH3)3), in which the film or its face changes"], "conditions": "Single NiCl2 units are in equilibrium with larger molecules, which are taken to land as such units with no barrier.", "method": {"slab": "The slab was cut from the crystal at rev-vdW-DF2's lattice (a = 2.881 Å), and is 6.2 Å thick, with its lowest 50% of atoms held and Al and Ni outermost. In rev-vdW-DF2 it had the lowest surface energy of 8 endings of 5 low-index faces that aren't polar, each in its smallest cell, at chemical potentials midway between those of the film's equilibria with its two neighbouring solids.", "dft": "Plane-wave PAW DFT in our DFT code. Each adsorbed fragment and each step was calculated alone on a slab about 11 to 14 Å wide. Learned potentials proposed poses and paths, and rev-vdW-DF2 gave the structures and the adsorbates' harmonic vibrations. r²SCAN+rVV10, optB88-vdW and RPBE are single points on those. optB88-vdW is close kin to rev-vdW-DF2, so their agreement shows little. RPBE has no dispersion, and can leave a molecule unbound on those structures, which acts as a false barrier to its landing, so its kinetics means little for bulky precursors.", "network": "The steps were listed by rule: the loss of each ligand, the scissions of small fragments, chosen transfers of H and of ligands, and the ways to volatile products. A step outside that list may be faster. A metal complex or silane that any of our cycles doses is taken only in the pose in which it lands, even where a step makes it on the face. Some have a form that is lower by 0.2 to about 2 eV, so such a step can be far too slow. A larger ligand breaks down only by the one or two routes that a rough search with the learned potential PET-MAD found easiest, and takes H in one order. That choice matters: for one Ru precursor, adding other cycles' carbon fragments cut the growth 7 to 600 times, and the precursor's own deposition thousands of times. The co-reactant by itself runs on all this cycle's steps, which depend on the precursor's ligands, so its own deposit, and whether growth counts as self-limited, can differ greatly between cycles on one face.", "rates": "Harmonic transition-state theory, on the adsorbates' own modes less a saddle's lowest, with those under 50 cm⁻¹ raised to that, and ideal gases with their full entropy. There's no tunnelling, and equivalent paths count once. Diffusion and a molecule's landing in its adsorbed state are assumed to have no barrier. An atom joins or leaves a solid, with no barrier, as a bare adatom. On a flat face a lone one usually lies well above the solid, so the last ligand may leave more easily at a real step or island. A metal atom can also do so with one of the face's O, as at a kink, and in a further run with one halogen. Either can give etching, which may or may not be real. Where DFT's layers of a compound film's own elements, or of Al or Zn, gather into islands, atoms also pass straight between those and the solids, which can speed etching as well as growth, though a step's values are a lone adatom's. Other atoms first have to leave theirs.", "simulation": "Our own mean-field rate equations, with 15 sites a nm² and nothing fitted to measurements, ran from the clean face for up to 100 cycles. Residues can go on building up for thousands, so even a growth that isn't marked as still changing may later fall, or stop. By-products never return, one with a metal, Si or B but no C or H leaves no faster than its vapour pressure in that functional allows (where it isn't also a reactant, and the calculated solids and 100 Pa of O2 can make it up; RPBE's is often many powers of ten above the others', and can give false etching), and the face keeps its structure. In a cycle, residues stay on top and block the face, and a solid that their chemical potentials favour is only noted. The precursor was also run by itself, on the steps that all its cycles on this face share, and once more with its metal's carbides, nitrides, oxides and phosphides free to grow and one atomic layer of the film within reach. Any carbon of its own can also become graphite, with no barrier, in a third such run, and in no other. In those three its own O, and its N except on a nitride, are crowded as its other fragments are. No other solid has a surface of its own, so the model can miss the growth of an oxide that ends a real window. The cycles ended sooner only where they repeated exactly, or were very slow to integrate. Any others are marked as still changing if their deposit varied by over 5% plus 0.005 atoms a nm² in the last 30, unless they swing. A swing's mean can depend on the time steps. The metal and each calculated compound of the film's two elements can grow, with no barrier to nucleation or to mixing, though a bare metal atom reaches a compound only through its pure solid, and one atomic layer of the earlier film can react in each cycle, or in the whole of a reactant's run by itself. Many windows rest on that depth. Bare foreign adatoms that are under 1e-20 a site name no solid, unless the face also holds islands of them, or bare carbon chains.", "crowding": "A fragment's binding weakens as in DFT's layers of it, or of one with the same two or more atoms other than H, and steeply beyond the densest, which a small cell can make too sharp for a large ligand. Any other, and NH3, is raised by the layer's spreading pressure times its van der Waals footprint, and if it's volatile by at most its binding. Any attraction in DFT's layers is left out, unless single atoms gather into islands. A gas with a calculated vapour pressure counts as volatile above 1e-4 Pa, a sharp switch that can itself start or stop the growth. Only this cycle's own layers lend their curves, so another cycle on this face may crowd the same fragment differently. A molecule that may lie on top of the layer takes almost no room, so one that evaporates slowly can pile up past a layer. A metal complex's saddle is raised as its reactants are, and any other by the mean of its two sides. There are no hydrogen bonds between unlike species, so NH3 and H2O are hindered too much. In 5678 of our rev-vdW-DF2 calculations of a fragment or a saddle in a layer of another, made after this rule was chosen, the mean rise was 0.52 eV, and 0.80 eV by this rule, whose mean error was 0.50 eV (77% of the rises' mean size). 40% of those layers were of O, CO, Cl or F, and 75% on pure metals. A full layer can jam, since a step's products need their whole size in it, which can give a false lack of growth. Growth can be very sensitive to those sizes: making one residue 7% smaller cut one cycle's a hundredfold, and giving fragments that differ only in H their own sizes, in place of one, moved some onsets by over 200 K, in several functionals alike. The model also assumes that H crowds only H, that bare metal atoms crowd only each other, that a co-reactant's own O, N, halogen, Si, B, Al or Zn species crowd only each other (but for O beside a halide or oxide precursor), and that all the rest crowd each other. In DFT's layers those groups do crowd each other. The assumption stands in for a real layer's defects and for reactions on top of it, so the groups' amounts can add up to more than a real face holds. One further run has a single group. Where a layer was calculated in two cells, and its lone fragment binds more strongly in the wider one than in the narrower, that gain is left out, as is any smaller repulsion. Once off its Al, the alane's amine is crowded with the precursor's residues, on its own layer's curve, but is raised by at most its binding."}, "checks_against_measurements": ["This model missed our pass mark against published processes (70% of each outcome right, and temperatures within 50 K, better than guessing their median and 75% in order). So did an earlier version, whose cases guided its changes. It ran at its own doses, on flat faces, and is fitted to no case, but wasn't built blind to any. Growth counted, self-limited or not, at any temperature that the paper tried, unless one foreign solid stayed favoured. The figures are rev-vdW-DF2's. Its new cases are too few for a pass. Of 6 processes that grew the metal, it grew it in 3, but all of those are just old cases with one more dose. In 6 that grew an oxide or a nitride, it grew no metal, but nothing else either. For 7 precursors, its temperatures of decomposition were a mean 219 K from the published ones (42% of the absolute temperature; +162 K with its sign), or 120 K (23%; +40 K) if their carbon can become graphite, against 85 K for guessing their median. Many of the published ones are only upper bounds, and one is disputed. On the old cases, which are no test of the changes, it grew the metal in 19 of the 24 that did (RPBE in 4, and rev-vdW-DF2 in 2 if every adsorbate crowds every other), and wrongly in 3 of the 11 that didn't. It was off by 78 K (16%; +58 K) in 18 lowest reported temperatures of growth, against 47 K for guessing, and by 267 K (50%; +255 K) in 8 of decomposition, or 126 K (24%; +37 K) with graphite, against 86 K. Temperatures outside 50 to 650 °C count as those ends, and without graphite 9 of the 15 precursors didn't decompose below 650 °C. Most of the processes that grew the metal burn the ligands of Ru, Rh or Ir, and none confirms the model's growth from a chloride, or of a silicide or an aluminide.", "Against the tabulated enthalpies of 26 whole reactions of 12 precursors (halides, carbonyls and RuO₄), for each molecule of precursor, the mean absolute error was 1.57 eV (47% of the mean size) in rev-vdW-DF2, 1.59 (47%) in r²SCAN+rVV10, 1.94 (57%) in optB88-vdW and 1.76 (52%) in RPBE. Every one was too far uphill in every method, so the methods' spread doesn't show this error. VASP repeated three of them in all but RPBE, and was a further 0.05 to 0.36 eV uphill (2% to 13% of the error). In rev-vdW-DF2, 93 differences between them of over 0.3 eV (5.1 on average) were 15% off, and 95% had the right sign. So rev-vdW-DF2 missed our pass mark (0.5 eV and 15%). For 3 that burn two precursors' ligands, the mean absolute error was 5.53 eV (8.9% of the mean size) in rev-vdW-DF2, 4.46 (7.1%) in r²SCAN+rVV10, 5.67 (9.1%) in optB88-vdW and 4.88 (7.8%) in RPBE. So rev-vdW-DF2 missed our pass mark (the same).", "Against 15 barriers of small molecules on Ru, Rh, Ir and NiAl, derived from measurements (three are those of functionals that match molecular beams, one of them RPBE), the mean absolute error was 0.41 eV (46% of the mean size) in rev-vdW-DF2, 0.50 (55%) in r²SCAN+rVV10, 0.35 (39%) in optB88-vdW and 0.16 (18%) in RPBE. On average rev-vdW-DF2 put the 7 from the gas 0.56 eV (77%) too low, the 5 splittings on the surface 0.29 eV (31%) too low and the 3 recombinations 0.28 eV (22%) too high. In rev-vdW-DF2, 29 differences between them of over 0.2 eV (0.87 on average) were 58% off, and 86% had the right sign. So rev-vdW-DF2 missed our pass mark (0.2 eV and 25%, with differences under 50% off and 85% right in sign). RPBE met it. Trends between faces are barely tested. No measured case had a halogen, a precursor or a large ligand, or was on Mo or a silicide.", "Against 9 binding energies of H, O and small molecules on Ru, Rh and Ir, derived from measurements, the mean absolute error was 0.33 eV (29% of the mean size) in rev-vdW-DF2, 0.49 (43%) in r²SCAN+rVV10, 0.33 (29%) in optB88-vdW and 0.29 (25%) in RPBE. In rev-vdW-DF2, all of them were too strong. RPBE's error is mostly that of NH₃ and two alkanes, which it binds too weakly or not at all. So rev-vdW-DF2 missed our pass mark (0.2 eV and 25%, with differences under 50% off and 85% right in sign). Trends between faces are barely tested. No measured case had a halogen, a precursor or a large ligand, or was on Mo or a compound."], "this_network": {"fragments": 65, "steps": {"with a saddle": 99, "with no saddle on their lowest proposed path": 3, "with an estimated top": 2, "dropped, since a fragment of theirs falls apart by itself": 1}, "layers": 16}, "how_steps_are_given": "Each functional's list is the reaction energy and the barrier (electronic, in eV), and log10 of the rate constant per second at 200, 300 and 400 °C. All are for the bare face, and count from reactants that lie apart, so crowding changes them. A rate is the constant times each reactant's coverage, and a landing's is for one site at its dose's pressure. The bonds and the prefactor are rev-vdW-DF2's, and the prefactor goes with the electronic barrier at 300 °C. The lists of fastest steps rank only scissions, chosen transfers and desorption, and not additions or most other reverse steps, which may be faster.", "cycle": {"simulation": "rev-vdW-DF2's at 50 °C", "outcome": "growth, off the film's composition; the co-reactant by itself, from the clean face, goes on depositing its own metal", "its last cycle's balance for each Ni atom, to two figures, without traces but with side reactions, which an endless supply of gas can make huge": "0.71 AlH3(N(CH3)3)(g) + 0.5 [NiCl2]2(g) → 0.023 Ni3Al(s) + 0.93 Ni(s) + 0.63 AlCl3(g) + 0.059 AlHCl2(g) + 0.71 N(CH3)3(g) + H2(g)", "route": "One closed route along that cycle's net flows, for one unit of Ni. Others run beside it, so its net reaction needn't be the balance.", "net": {"reaction": "2/3 AlH3(N(CH3)3)(g) + 1/2 [NiCl2]2(g) → Ni(s) + 2/3 AlCl3(g) + 2/3 N(CH3)3(g) + H2(g)", "electronic energy, and free energy at 200, 300 and 400 °C with each gas at 1 bar, in eV": {"rev-vdW-DF2": [-2.88, -3.44, -3.55, -3.65], "r²SCAN+rVV10": [-2.58, -3.14, -3.25, -3.35], "optB88-vdW": [-2.79, -3.35, -3.45, -3.56], "RPBE": [-2.69, -3.25, -3.36, -3.47]}, "agreement": "The functionals agree on the sign at 300 °C, where they differ by up to 0.30 eV, or 9% of its mean size.", "by_other_methods": {"about": "Enthalpy at 298 K, partly from measurement. The gases and the solid's free atoms are in each method, in Gaussians, with rev-vdW-DF2's vibrations. The atoms condense by their elements' measured enthalpies of sublimation (CRC Handbook, 2000), and a compound forms from its elements in rev-vdW-DF2. It has no spin–orbit coupling, whose lowering of a heavy atom would put deposition further downhill. No rate or simulation uses it. Against the tabulated enthalpies of 12 reductions of gaseous halides and oxides by H₂, the mean absolute error was 0.46 eV (20% of the mean size) in ωB97M-V, 0.55 (23%) in ωB97M(2) and 0.35 (15%) in CCSD(T). So ωB97M-V missed our pass mark (0.5 eV and 15%). On the 26 reactions by which the slabs' methods were checked, the mean absolute error was 0.72 eV (21% of the mean size) in ωB97M-V, 0.85 (25%) in ωB97M(2) and 0.32 (9.4%) in CCSD(T). On the 3 that burn ligands, the mean absolute error was 1.68 eV (2.7% of the mean size) in ωB97M-V, 1.68 (2.7%) in ωB97M(2) and 0.32 (2.1%) in CCSD(T) (on the 1 that gave a value). No scored case had Rh or Ir. The double hybrid ωB97M(2) can break down on Ni and Co complexes: it gives 4.0 eV for Ni(CO)4 → Ni + 4 CO, over twice CCSD(T)'s 1.9. No scored case had Co.", "enthalpy_at_25_°C_eV": {"ωB97M-V": -2.57, "ωB97M(2)": -2.33}}}, "doses": [{"dose": "NiCl2", "sum": "1/2 [NiCl2]2(g) + 2/3 AlCl* → Ni(s) + 2/3 AlCl3(g) + 2/3 Cl*", "steps": [{"step": "[NiCl2]2(g) → 2 NiCl2*", "times": "1/2", "rev-vdW-DF2": [-5.11, 0.0, 3.5, 2.4, 1.1], "r²SCAN+rVV10": [0.0], "optB88-vdW": [-5.13, 0.0, 3.4, 2.2, 0.9], "RPBE": [-3.34, 0.0, 0.0, -1.1, -2.0]}, {"step": "NiCl2* → NiCl* + Cl*", "rev-vdW-DF2": [0.14, 0.23, 9.8, 10.2, 10.5], "r²SCAN+rVV10": [0.11, 0.2, 10.1, 10.4, 10.7], "optB88-vdW": [0.15, 0.23, 9.8, 10.2, 10.5], "RPBE": [0.25, 0.37, 8.3, 9.0, 9.5], "bonds_at_the_saddle": "Ni–Cl 2.93 Å", "log10_prefactor": 12.2}, {"step": "NiCl* → Ni* + Cl*", "rev-vdW-DF2": [0.4, 0.44, 8.0, 8.8, 9.4], "r²SCAN+rVV10": [0.41, 0.49, 7.5, 8.4, 9.0], "optB88-vdW": [0.42, 0.44, 8.0, 8.8, 9.4], "RPBE": [0.51, 0.51, 7.4, 8.3, 9.0], "bonds_at_the_saddle": "Ni–Cl 3.06 Å", "log10_prefactor": 12.7}, {"step": "AlCl* + Cl* → AlCl2*", "times": "2/3", "rev-vdW-DF2": [-0.41, 0.04, 12.1, 12.2, 12.2], "r²SCAN+rVV10": [-0.33, 0.1, 11.5, 11.7, 11.8], "optB88-vdW": [-0.46, 0.02, 12.3, 12.3, 12.4], "RPBE": [-0.5, 0.04, 12.2, 12.2, 12.3], "bonds_at_the_saddle": "Al–Cl 3.14 Å", "log10_prefactor": 12.5}, {"step": "AlCl2* + Cl* → AlCl3*", "times": "2/3", "rev-vdW-DF2": [-0.25, 0.1, 11.3, 11.5, 11.6], "r²SCAN+rVV10": [-0.15, 0.16, 10.6, 10.9, 11.1], "optB88-vdW": [-0.33, 0.07, 11.6, 11.7, 11.8], "RPBE": [-0.35, 0.12, 11.1, 11.3, 11.5], "bonds_at_the_saddle": "Al–Cl 2.91 Å", "log10_prefactor": 12.4}, {"step": "AlCl3* → AlCl3(g)", "times": "2/3", "rev-vdW-DF2": [1.69, 1.69, -0.9, 2.0, 4.1], "r²SCAN+rVV10": [1.83, 1.83, -2.4, 0.8, 3.0], "optB88-vdW": [1.73, 1.73, 1.6, 3.7], "RPBE": [0.78, 0.78, 8.7, 10.0, 10.8], "log10_prefactor": 16.9}, {"step": "Ni* → Ni(s)", "reaction_energy_eV": {"rev-vdW-DF2": -0.96, "r²SCAN+rVV10": -1.2, "optB88-vdW": -0.92, "RPBE": -0.87}}]}, {"dose": "AlH3(N(CH3)3)", "sum": "2/3 AlH3(N(CH3)3)(g) + 2/3 Cl* → 2/3 AlCl* + 2/3 N(CH3)3(g) + H2(g)", "steps": [{"step": "AlH3(N(CH3)3)(g) → AlH3(N(CH3)3)*", "times": "2/3", "rev-vdW-DF2": [-1.94, 0.0, 4.9, 4.9, 4.9], "r²SCAN+rVV10": [-2.34, 0.0, 4.9, 4.9, 4.9], "optB88-vdW": [-1.83, 0.0, 4.9, 4.9, 4.9], "RPBE": [-1.05, 0.0, 4.9, 4.9, 4.9]}, {"step": "AlH3(N(CH3)3)* → AlH2(N(CH3)3)* + H*", "times": "2/3", "rev-vdW-DF2": [-0.12, 0.1, 12.4, 12.6, 12.7], "r²SCAN+rVV10": [-0.17, 0.09, 12.5, 12.7, 12.8], "optB88-vdW": [-0.08, 0.12, 12.2, 12.4, 12.5], "RPBE": [-0.11, 0.1, 12.4, 12.5, 12.6], "bonds_at_the_saddle": "Al–H 2.33 Å", "log10_prefactor": 13.4}, {"step": "AlH2(N(CH3)3)* → AlH(N(CH3)3)* + H*", "times": "2/3", "rev-vdW-DF2": [-0.03, 0.16, 11.9, 12.1, 12.3], "r²SCAN+rVV10": [-0.09, 0.15, 12.0, 12.3, 12.4], "optB88-vdW": [0.01, 0.19, 11.6, 11.9, 12.1], "RPBE": [-0.03, 0.16, 11.9, 12.2, 12.3], "bonds_at_the_saddle": "Al–H 2.59 Å", "log10_prefactor": 13.5}, {"step": "AlH(N(CH3)3)* → AlH* + N(CH3)3*", "times": "2/3", "rev-vdW-DF2": [0.06, 0.64, 7.0, 8.1, 8.9], "r²SCAN+rVV10": [0.11, 0.76, 5.7, 7.1, 8.0], "optB88-vdW": [0.04, 0.61, 7.3, 8.4, 9.1], "RPBE": [0.22, 0.49, 8.6, 9.4, 10.0], "bonds_at_the_saddle": "Al–N 3.53 Å", "log10_prefactor": 13.7}, {"step": "N(CH3)3* → N(CH3)3(g)", "times": "2/3", "rev-vdW-DF2": [1.01, 1.01, 7.0, 8.6, 9.8], "r²SCAN+rVV10": [1.1, 1.1, 6.0, 7.8, 9.0], "optB88-vdW": [1.09, 1.09, 6.1, 7.9, 9.1], "RPBE": [0.15, 0.15, 13.0, 13.1, 13.1], "log10_prefactor": 17.5}, {"step": "AlH* + Cl* → AlHCl*", "times": "2/3", "rev-vdW-DF2": [-0.6, 0.02, 12.2, 12.2, 12.3], "r²SCAN+rVV10": [-0.65, 0.05, 11.9, 12.0, 12.0], "optB88-vdW": [-0.59, 0.01, 12.3, 12.3, 12.3], "RPBE": [-0.85, 0.03, 12.1, 12.2, 12.2], "bonds_at_the_saddle": "Al–Cl 3.42 Å", "log10_prefactor": 12.4}, {"step": "AlHCl* → AlCl* + H*", "times": "2/3", "rev-vdW-DF2": [-0.17, 0.06, 12.8, 12.9, 12.9], "r²SCAN+rVV10": [-0.2, 0.06, 12.8, 12.9, 12.9], "optB88-vdW": [-0.14, 0.08, 12.6, 12.7, 12.8], "RPBE": [-0.15, 0.07, 12.6, 12.7, 12.8], "bonds_at_the_saddle": "Al–H 2.44 Å", "log10_prefactor": 13.4}, {"step": "2 H* → H2*", "note": "Its top is the highest of several saddles.", "rev-vdW-DF2": [0.57, 0.78, 5.4, 6.9, 7.9], "r²SCAN+rVV10": [0.86, 0.87, 4.4, 6.1, 7.3], "optB88-vdW": [0.44, 0.78, 5.5, 7.0, 8.0], "RPBE": [0.36, 0.74, 5.8, 7.3, 8.3], "bonds_at_the_saddle": "H–H 1.26 Å", "log10_prefactor": 13.8}, {"step": "H2* → H2(g)", "rev-vdW-DF2": [0.04, 0.04, 11.8, 11.7, 11.6], "r²SCAN+rVV10": [0.04, 0.04, 11.8, 11.7, 11.6], "optB88-vdW": [0.05, 0.05, 11.6, 11.6, 11.5], "RPBE": [-0.01, 0.0, 12.3, 12.1, 11.9], "log10_prefactor": 12.0}]}]}, "competing_reactions": {"fastest_steps_of_each_reactant_and_ligand": {"NiCl2*": [{"step": "AlH3* + NiCl2* → AlH3Cl* + NiCl*", "note": "Its top is the highest of several saddles.", "rev-vdW-DF2": [-0.43, 0.14, 12.0, 12.2, 12.4], "r²SCAN+rVV10": [-0.52, 0.11, 12.2, 12.4, 12.6], "optB88-vdW": [-0.4, 0.24, 10.9, 11.3, 11.6], "RPBE": [-0.54, 0.3, 10.2, 10.7, 11.1], "bonds_at_the_saddle": "Ni–Cl 2.16 Å, Al–Cl 3.28 Å", "log10_prefactor": 13.4}, {"step": "NiCl2* + Al* → AlCl* + NiCl*", "rev-vdW-DF2": [-0.94, 0.08, 11.6, 11.8, 11.9], "r²SCAN+rVV10": [-1.09, 0.04, 12.0, 12.1, 12.1], "optB88-vdW": [-0.95, 0.1, 11.5, 11.6, 11.8], "RPBE": [-1.18, 0.12, 11.1, 11.4, 11.5], "bonds_at_the_saddle": "Ni–Cl 2.19 Å, Cl–Al 3.24 Å", "log10_prefactor": 12.5}, {"step": "NiCl2* + AlH2* → AlH2Cl* + NiCl*", "note": "Its top is the highest of several saddles.", "rev-vdW-DF2": [-0.34, 0.13, 11.1, 11.4, 11.5], "r²SCAN+rVV10": [-0.36, 0.16, 10.8, 11.1, 11.3], "optB88-vdW": [-0.37, 0.15, 10.9, 11.2, 11.4], "RPBE": [-0.43, 0.21, 10.3, 10.7, 10.9], "bonds_at_the_saddle": "Ni–Cl 2.17 Å, Al–Cl 2.48 Å", "log10_prefactor": 12.5}, {"step": "NiCl2* → NiCl2(g)", "rev-vdW-DF2": [3.1, 3.1, -15.6, -10.0, -6.1], "r²SCAN+rVV10": [2.76, 2.76, -12.1, -7.1], "optB88-vdW": [3.09, 3.09, -15.6, -10.0, -6.1], "RPBE": [2.0, 2.0, -4.0, -0.4, 2.1], "log10_prefactor": 17.2}], "AlH3(N(CH3)3)*": [{"step": "AlH3(N(CH3)3)* → AlH2(N(CH3)3)* + H*", "values": "as above"}, {"step": "AlH3(N(CH3)3)* → AlH3* + N(CH3)3*", "note": "Its top isn't a converged saddle, but is held where a learned potential's was.", "rev-vdW-DF2": [0.21, 6.3, 7.8, 8.8], "r²SCAN+rVV10": [0.3, 0.92, 5.3, 7.0, 8.1], "optB88-vdW": [0.16, 6.3, 7.8, 8.8], "RPBE": [0.38, 0.64, 8.3, 9.4, 10.2], "log10_prefactor": 15.0}, {"step": "AlH3(N(CH3)3)* → AlH3(N(CH3)3)(g)", "rev-vdW-DF2": [1.94, 1.94, -2.9, 0.6, 3.0], "r²SCAN+rVV10": [2.34, 2.34, -7.1, -2.9, 0.0], "optB88-vdW": [1.83, 1.83, -1.7, 1.6, 3.8], "RPBE": [1.05, 1.05, 6.6, 8.4, 9.6], "log10_prefactor": 17.7}], "N(CH3)3*": [{"step": "N(CH3)3* → N(CH3)3(g)", "values": "as above"}, {"step": "N(CH3)3* → CH3N(CH2)CH3* + H*", "rev-vdW-DF2": [0.48, 1.29, 0.3, 2.4, 3.9], "r²SCAN+rVV10": [0.32, 1.23, 0.9, 2.9, 4.4], "optB88-vdW": [0.58, 1.41, -1.0, 3.0], "RPBE": [0.74, 1.51, -2.1, 0.5, 2.3], "bonds_at_the_saddle": "C–H 1.55 Å", "log10_prefactor": 13.7}]}, "the_precursor_alone": {"about": "One dose and purge of the precursor on the clean face at 400 °C, in rev-vdW-DF2's simulation.", "gases_given_off_less_taken_up_per_nm2": {"NiCl2(g)": -9.7, "AlCl3(g)": 3.2, "Cl2(g)": 0.91, "[NiCl2]2(g)": -0.03}, "left_on_each_nm2": {"Cl*": 8.1, "Ni*": 1.6}, "doubt": "For its gases to leave at 400 °C, the model's crowding has to weaken their binding: Cl2's by at least 1.6 eV. On a real face they may stay, or react in another way.", "one_of_its_routes": "NiCl2(g) → Ni(s) + 2 Cl*", "steps": [{"step": "NiCl2(g) → NiCl2*", "rev-vdW-DF2": [-3.1, 0.0, 3.4, 3.8, 3.8], "r²SCAN+rVV10": [-2.76, 0.0, 3.2, 3.8, 3.8], "optB88-vdW": [-3.09, 0.0, 3.5, 3.8, 3.8], "RPBE": [-2.0, 0.0, 3.9, 3.8, 3.8]}, {"step": "NiCl2* → NiCl* + Cl*", "values": "as above"}, {"step": "NiCl* → Ni* + Cl*", "values": "as above"}, {"step": "Ni* → Ni(s)", "values": "as above"}]}, "by_thermodynamics": {"about": "Each reactant's most favourable overall reaction by itself or with the film, whatever its rate, among the calculated solids and this network's gases, by rev-vdW-DF2's free energy at 300 °C.", "NiCl2": {"reaction": "19/6 NiAl(s) + NiCl2(g) → 5/6 Ni5Al3(s) + 2/3 AlCl3(s)", "electronic energy, and free energy at 200, 300 and 400 °C with each gas at 1 bar, in eV": {"rev-vdW-DF2": [-3.9, -2.82, -2.61, -2.4], "r²SCAN+rVV10": [-3.54, -2.46, -2.25, -2.04], "optB88-vdW": [-4.05, -2.97, -2.76, -2.55], "RPBE": [-2.56, -1.48, -1.27, -1.06]}, "agreement": "The functionals agree on the sign at 300 °C, where they differ by up to 1.49 eV, or 67% of its mean size."}, "AlH3(N(CH3)3)": {"reaction": "AlH3(N(CH3)3)(g) → AlN(s) + 3 CH4(g)", "electronic energy, and free energy at 200, 300 and 400 °C with each gas at 1 bar, in eV": {"rev-vdW-DF2": [-4.87, -5.97, -6.21, -6.44], "r²SCAN+rVV10": [-5.29, -6.39, -6.63, -6.86], "optB88-vdW": [-4.94, -6.04, -6.27, -6.5], "RPBE": [-4.98, -6.09, -6.32, -6.55]}, "agreement": "The functionals agree on the sign at 300 °C, where they differ by up to 0.42 eV, or 7% of its mean size."}}, "decomposition_in_the_gas": {"method": "Single points in Gaussian bases in our DFT code, on PBE0-D3(BJ) structures, for the single steps that a search with the learned potential OrbMol-v2 found likeliest. Saddles have transition-state theory's rates, and bonds that break without one a ceiling, from rejoining at every collision. Surfaces, chains and routes of several steps aren't counted, and can be far faster. Against 5 measured rates of silanes' and aluminium alkyls' eliminations at high pressure, the rates were off by a mean factor of 18.1 in ωB97M-V, 19.8 in PBE0-D3(BJ) and 86.0 in r²SCAN-D4. So ωB97M-V missed our pass mark (tenfold, with differences under 50% off and 85% right in sign). No transition metal's rate was checked, nor the slowing at low pressure. These rates aren't in the simulation.", "NiCl2": {"fastest_at_400_°C": "NiCl2 → NiCl + Cl", "doubts": ["These are the rates of the route through single NiCl2 alone, and neither the vapour's rate nor a ceiling on it: at 300 °C it's mostly oligomers, which may decompose far faster by themselves.", "Some of these results are doubtful; see the notes after them."], "log10 of the calculated channels' forward rate per second at 200, 300 and 400 °C": {"ωB97M-V": [-29.8, -21.9, -16.8], "PBE0-D3(BJ)": [-31.4, -23.2, -17.9], "r²SCAN-D4": [-35.1, -26.2, -20.6], "ωB97M(2)": [-28.6, -20.9, -16.0], "CCSD(T)": [-32.5, -24.1, -18.7]}, "notes_on_the_results": {"doubts": ["The splitting of Ni2Cl4 isn't counted as decomposition. The total lacks their reactions with each other, and the oligomers' own channels."]}}, "AlH3(N(CH3)3)": {"fastest_at_400_°C": "AlH3(N(CH3)3) → AlH3 + N(CH3)3", "log10 of a ceiling on the calculated channels' forward rate per second at 200, 300 and 400 °C": {"ωB97M-V": [2.3, 4.2, 5.3], "PBE0-D3(BJ)": [2.3, 4.2, 5.3], "r²SCAN-D4": [2.0, 4.1, 5.2], "ωB97M(2)": [2.2, 4.2, 5.3], "CCSD(T)": [2.1, 4.1, 5.3]}}}}, "simulated_growth": {"about": "Simulated every 25 °C. Growth is the metal's atoms a nm² in the last cycle, and counts from 0.15. It's unlimited, as in chemical vapour deposition, if it's over 30 or if a dose of the precursor by itself still deposits over a quarter as much after 200 to 1,900 s of it, on the shared steps, which lack any traps or routes that this cycle's add. That deposit may then still be changing, by tenfold or more. What one reactant deposits otherwise is named at about that share, and etching is a net loss of the metal. Such rates assume an endless supply of gas. Self-limited growth needn't be saturated, since the cycle may clear the residues that stop a reactant by itself. A window is where growth is self-limited, the metal's share of the deposit is within 9 at.% of the film's, the precursor doesn't go on depositing with its residues, and no foreign solid is named. One is named only if it's favoured at the end of every dose (in unlimited growth, of the precursor's), among the elements and the incomplete set of compounds, nearly all binary, that were calculated. The face also has to hold over one atom a nm² of each of its foreign elements, even if only in whole ligands, so a solid may be favoured within a window too. Of several, the one that gains most for each of its atoms is named, though another may be more stable. All four functionals put every checked deposition from a halide, a carbonyl or RuO4 too far uphill, by about half of its enthalpy's mean size, so a lack of growth, or etching, may be false even where they agree.", "doubt": "For this halide the functionals may err downhill. rev-vdW-DF2's enthalpy of NiCl2(g) → Ni(s) + Cl2(g) at 25 °C is 0.29 eV, 63% under CCSD(T)'s 0.78 (which uses the metal's measured sublimation), and optB88-vdW's is near it. So their growth, above all by the precursor alone, may be false or begin too cold. Any metal from the precursor by itself grows at this compound face's rates, though it would soon cover the face, so such growth may be false. AlCl or AlCl3 leaves as fast as its vapour pressure in the model allows at 175 °C in rev-vdW-DF2; 300 to 325 °C in r²SCAN+rVV10; 50 to 75 and 175 °C in optB88-vdW. That rate is an upper bound, and the pressure can be several powers of ten off, so any etching, onset or end of growth there is unsure. In rev-vdW-DF2 NiCl2's dose is over 10,000 times its vapour pressure at 50 to 275 °C, so it would probably just condense there. The model doesn't let it, so any growth there may be false. In rev-vdW-DF2 at 125 to 400 °C a dose converts or removes nearly all of the main solid in the one layer within reach, so with a deeper reach it might go on.", "rev-vdW-DF2": {"outcomes": {"50 to 100 °C": "growth, off the film's composition; the co-reactant by itself, from the clean face, goes on depositing its own metal", "125 to 250 °C": "the cycles deposit an excess of the co-reactant's metal, off the film's composition; a dose converts or removes nearly all of the main solid within reach, so the amounts may depend on that assumed depth; the co-reactant by itself, from the clean face, goes on depositing its own metal", "275 to 650 °C": "unlimited growth, off the film's composition; a dose converts or removes nearly all of the main solid within reach, so the amounts may depend on that assumed depth; the co-reactant by itself, from the clean face, goes on depositing its own metal"}, "°C": [150, 200, 250, 300, 350, 400], "Ni in a cycle": [19, 26, 30, 36, 35, 34], "Al in a cycle": [4.5, 58, 1000000, 12000000, 12000000, 11000000, 11000000], "Ni from the precursor alone": [0, 0, 0.011, 0, 0.043, 0.23, 1.2], "atoms from AlH3(N(CH3)3) alone, in one dose after a long exposure of the clean face": [1400000, 14000000, 13000000, 12000000, 12000000, 11000000, 11000000]}, "r²SCAN+rVV10": {"outcomes": {"50 to 75 °C": "no growth of NiAl, with solid C favoured", "100 to 125 °C": "growth, off the film's composition, with solid C favoured; the co-reactant by itself, from the clean face, goes on depositing its own metal", "150 °C": "growth, off the film's composition, with solid C favoured; a dose converts or removes nearly all of the main solid within reach, so the amounts may depend on that assumed depth; the co-reactant by itself, from the clean face, goes on depositing its own metal", "175 °C": "growth; a dose converts or removes nearly all of the main solid within reach, so the amounts may depend on that assumed depth; the co-reactant by itself, from the clean face, goes on depositing its own metal", "200 °C": "growth, off the film's composition; a dose converts or removes nearly all of the main solid within reach, so the amounts may depend on that assumed depth; the co-reactant by itself, from the clean face, goes on depositing its own metal", "225 °C": "the cycles deposit an excess of the co-reactant's metal, off the film's composition; a dose converts or removes nearly all of the main solid within reach, so the amounts may depend on that assumed depth; the co-reactant by itself, from the clean face, goes on depositing its own metal", "250 to 300 °C": "the cycles deposit an excess of the co-reactant's metal, off the film's composition, with solid C favoured; a dose converts or removes nearly all of the main solid within reach, so the amounts may depend on that assumed depth; the co-reactant by itself, from the clean face, goes on depositing its own metal", "325 to 350 °C": "unlimited growth, off the film's composition, with solid C favoured; a dose converts or removes nearly all of the main solid within reach, so the amounts may depend on that assumed depth; the co-reactant by itself, from the clean face, goes on depositing its own metal", "375 °C": "the cycles deposit an excess of the co-reactant's metal, off the film's composition, with solid C favoured; a dose converts or removes nearly all of the main solid within reach, so the amounts may depend on that assumed depth; the co-reactant by itself, from the clean face, goes on depositing its own metal", "400 to 650 °C": "unlimited growth, off the film's composition, with solid C favoured; a dose converts or removes nearly all of the main solid within reach, so the amounts may depend on that assumed depth; the co-reactant by itself, from the clean face, goes on depositing its own metal"}, "°C": [150, 200, 250, 300, 350, 400], "Ni in a cycle": [0.61, 7.2, 17, 21, 27, 30, 30], "Al in a cycle": [0.077, 4.0, 45, 2600, 69000, 520000, 3600000], "Ni from the precursor alone": [0, 0, 0.022, 0, 0, 0.0058, 0], "atoms from AlH3(N(CH3)3) alone, in one dose after a long exposure of the clean face": [0.6, 18, 510, 8900, 95000, 690000, 11000000], "still_changing_in_the_last_cycle": "250 °C", "at_75_°C_where_the_cycles_give_no_growth": {"left_on_each_nm2": {"Cl*": 8.5, "Al(N(CH3)3)*": 3.4}, "most_limiting_step": "AlH(N(CH3)3)* → AlH* + N(CH3)3*, in the dose and purge of AlH3(N(CH3)3). Its barrier on the bare face is 0.76 eV. Made ten times faster both ways, it raises the growth a few cycles later from 0.044 to 3.3, the most of 12 tried that pile up no residue. Over the last 20 of 200 more cycles the mean growth is 3.3 with that haste, and 0.044 without."}}, "optB88-vdW": {"outcomes": {"50 °C": "growth, with solid AlCl3 favoured; the co-reactant by itself, from the clean face, goes on depositing its own metal", "75 °C": "growth; the co-reactant by itself, from the clean face, goes on depositing its own metal", "100 to 125 °C": "growth, off the film's composition; the co-reactant by itself, from the clean face, goes on depositing its own metal", "150 to 225 °C": "the cycles deposit an excess of the co-reactant's metal, off the film's composition; a dose converts or removes nearly all of the main solid within reach, so the amounts may depend on that assumed depth; the co-reactant by itself, from the clean face, goes on depositing its own metal", "250 °C": "unlimited growth, off the film's composition; a dose converts or removes nearly all of the main solid within reach, so the amounts may depend on that assumed depth; the co-reactant by itself, from the clean face, goes on depositing its own metal", "275 to 300 °C": "unlimited growth, off the film's composition, with solid NiCl2 favoured; a dose converts or removes nearly all of the main solid within reach, so the amounts may depend on that assumed depth; the co-reactant by itself, from the clean face, goes on depositing its own metal", "325 to 650 °C": "unlimited growth, off the film's composition; a dose converts or removes nearly all of the main solid within reach, so the amounts may depend on that assumed depth; the co-reactant by itself, from the clean face, goes on depositing its own metal"}, "°C": [150, 200, 250, 300, 350, 400], "Ni in a cycle": [6.2, 28, 32, 34, 32, 33], "Al in a cycle": [0.98, 750000, 7500000, 12000000, 12000000, 11000000, 11000000], "Ni from the precursor alone": [0, 0.0053, 0, 0, 0.027, 0.13, 0.62], "atoms from AlH3(N(CH3)3) alone, in one dose after a long exposure of the clean face": [1000000, 8300000, 13000000, 12000000, 12000000, 11000000, 11000000]}, "RPBE": {"outcomes": {"50 to 275 °C": "the cycles deposit an excess of the co-reactant's metal, off the film's composition; a dose converts or removes nearly all of the main solid within reach, so the amounts may depend on that assumed depth; the co-reactant by itself, from the clean face, goes on depositing its own metal", "300 to 350 °C": "unlimited growth, off the film's composition; a dose converts or removes nearly all of the main solid within reach, so the amounts may depend on that assumed depth; the co-reactant by itself, from the clean face, goes on depositing its own metal", "375 to 450 °C": "the cycles deposit an excess of the co-reactant's metal, off the film's composition; a dose converts or removes nearly all of the main solid within reach, so the amounts may depend on that assumed depth; the co-reactant by itself, from the clean face, goes on depositing its own metal", "475 to 600 °C": "unlimited growth, off the film's composition; a dose converts or removes nearly all of the main solid within reach, so the amounts may depend on that assumed depth; the co-reactant by itself, from the clean face, goes on depositing its own metal", "625 to 650 °C": "the cycles deposit an excess of the co-reactant's metal, off the film's composition; a dose converts or removes nearly all of the main solid within reach, so the amounts may depend on that assumed depth; the co-reactant by itself, from the clean face, goes on depositing its own metal"}, "°C": [150, 200, 250, 300, 350, 400], "Ni in a cycle": [21, 20, 19, 24, 30, 30, 29], "Al in a cycle": [450000, 3700000, 12000000, 12000000, 12000000, 11000000, 11000000], "Ni from the precursor alone": [0, 0, 0.021, 0, -0.0073, 0, 0], "atoms from AlH3(N(CH3)3) alone, in one dose after a long exposure of the clean face": [460000, 3700000, 12000000, 12000000, 12000000, 11000000, 11000000]}, "rev-vdW-DF2, if every adsorbate crowds every other": {"50 °C": "no growth of NiAl, with solid AlCl3 favoured; the co-reactant by itself, from the clean face, goes on depositing its own metal", "75 to 300 °C": "no growth of NiAl; the co-reactant by itself, from the clean face, goes on depositing its own metal", "325 to 450 °C": "the cycles deposit an excess of the co-reactant's metal, off the film's composition; a dose converts or removes nearly all of the main solid within reach, so the amounts may depend on that assumed depth; the co-reactant by itself, from the clean face, goes on depositing its own metal", "475 to 650 °C": "unlimited growth, off the film's composition; a dose converts or removes nearly all of the main solid within reach, so the amounts may depend on that assumed depth; the co-reactant by itself, from the clean face, goes on depositing its own metal"}, "rev-vdW-DF2, if a metal atom can join or leave the film with one halogen, as at a kink": {"50 to 100 °C": "growth, off the film's composition; the co-reactant by itself, from the clean face, goes on depositing its own metal", "125 °C": "growth, off the film's composition; a dose converts or removes nearly all of the main solid within reach, so the amounts may depend on that assumed depth; the co-reactant by itself, from the clean face, goes on depositing its own metal", "150 to 250 °C": "the cycles deposit an excess of the co-reactant's metal, off the film's composition; a dose converts or removes nearly all of the main solid within reach, so the amounts may depend on that assumed depth; the co-reactant by itself, from the clean face, goes on depositing its own metal", "275 °C": "unlimited growth, off the film's composition; a dose converts or removes nearly all of the main solid within reach, so the amounts may depend on that assumed depth; the co-reactant by itself, from the clean face, goes on depositing its own metal", "300 °C": "unlimited growth, off the film's composition, with solid NiCl2 favoured; a dose converts or removes nearly all of the main solid within reach, so the amounts may depend on that assumed depth; the co-reactant by itself, from the clean face, goes on depositing its own metal", "325 to 650 °C": "unlimited growth, off the film's composition; a dose converts or removes nearly all of the main solid within reach, so the amounts may depend on that assumed depth; the co-reactant by itself, from the clean face, goes on depositing its own metal"}}, "one_simulated_cycle": {"about": "Cycle 34 of rev-vdW-DF2's simulation at 50 °C, on each nm². Only the largest amounts are given.", "doses": [{"dose": "NiCl2", "gases_given_off_less_taken_up": {"[NiCl2]2(g)": -4.8, "AlCl3(g)": 3.1, "NiCl2(g)": 0.077, "H2(g)": 0.011}, "left_after_its_purge": {"Cl*": 5.7, "AlCl3*": 3.1, "Ni*": 0.078}, "change_in_solids": {"Ni(s)": 8.1}}, {"dose": "AlH3(N(CH3)3)", "gases_given_off_less_taken_up": {"H2(g)": 9.8, "AlH3(N(CH3)3)(g)": -6.8, "N(CH3)3(g)": 6.8, "AlCl3(g)": 2.8, "AlHCl2(g)": 0.56}, "left_after_its_purge": {"AlCl*": 4.7, "AlCl2*": 1.5, "Cl*": 0.45, "Ni*": 0.078}, "change_in_solids": {"Ni(s)": 0.74, "Ni3Al(s)": 0.21}}]}, "simulated_window_up_to_400_°C": {"rev-vdW-DF2": "none", "r²SCAN+rVV10": "none", "optB88-vdW": "none", "RPBE": "none", "agreement": "No functional has one.", "rev-vdW-DF2, if every adsorbate crowds every other": "none", "rev-vdW-DF2, if a metal atom can join or leave the film with one halogen, as at a kink": "none"}}